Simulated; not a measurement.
{"formula": "SrMgAuZn2", "space_group": "Imm2", "property": "electric field gradients and quadrupole couplings", "method": {"name": "r²SCAN", "program": "dft", "known_error": "These runs use's own PAW data, which differ from the ground state's."}, "notes": ["The gradients are for atoms at rest. Vzz is the tensor's principal value of largest size. A coupling is the size of eQVzz/h, for the isotope's tabulated quadrupole moment Q (Stone, IAEA, INDC(NDS)-0833, 2021). A site's number counts its element's sites in the structure's order.", "Spin–orbit coupling is left out, which can move the gradients at and beside Au. In our tests it moved some heavy elements' by next to nothing, and Bi's in Bi₂Se₃ by over half."], "caution": "Some of these results are doubtful; see the notes after them.", "values": {"sites": {"Sr": {"Vzz_1e21_V_per_m2": 3.93, "asymmetry": 0.06, "isotope": "87Sr", "quadrupole_coupling_size_MHz": 28.9, "highest_NQR_line_MHz": 4.82}, "Mg": {"Vzz_1e21_V_per_m2": 0.49, "asymmetry": 0.86, "isotope": "25Mg", "quadrupole_coupling_size_MHz": 2.37, "highest_NQR_line_MHz": 0.641}, "Au": {"Vzz_1e21_V_per_m2": -15.7, "asymmetry": 0.72, "Vzz_axis": "along c (towards a neighbouring Zn)", "isotope": "197Au", "quadrupole_coupling_size_MHz": 208, "highest_NQR_line_MHz": 113}, "Zn1": {"Vzz_1e21_V_per_m2": -3.3, "asymmetry": 0.29, "isotope": "67Zn", "quadrupole_coupling_size_MHz": 9.74, "highest_NQR_line_MHz": 2.87}, "Zn2": {"Vzz_1e21_V_per_m2": -1.17, "asymmetry": 0.4, "isotope": "67Zn", "quadrupole_coupling_size_MHz": 3.46, "highest_NQR_line_MHz": 1.01}}}, "structure": {"cell": {"a": 4.246, "b": 4.342, "c": 11.915}, "sites": [["Sr", "2a", 0, 0, 0], ["Mg", "2b", 0, 0.5, 0.2467], ["Au", "2a", 0, 0, 0.6072], ["Zn", "2a", 0, 0, 0.3863], ["Zn", "2b", 0, 0.5, 0.751]], "relaxed_in": "r²SCAN", "starting_structure": "a calculated one from the Alexandria database"}, "ground_state": {"method": "r²SCAN", "program": "dft", "energy_above_hull_meV_per_atom": 50, "magnetic_order": "none"}, "notes_on_the_results": {"notes": ["By Löwdin's projections in the DFT code, Au's d orbitals hold 9.76 electrons, and dxy + dx²−y² − (dxz + dyz)/2 − dz² is 0.00, with z along the axis of Vzz. These counts move charge from anions to cations, so they compare only between sites with like neighbours, and to about 0.03 electron. A positive imbalance makes Vzz more positive, but uneven p orbitals, which aren't counted, often outweigh it.", "The gradient at Au is less sure than the known error says. Those of linear gold(I) were 11 to 38% too small, and those of square-planar gold(III) up to 1.9 mm/s off, most of all where the measured one is near zero.", "At Sr, Mg, Zn1 and Zn2, a coarser mesh of k-points may change the gradient by up to a quarter, or by 0.04 × 10²¹ V/m² where it is small.", "Where the asymmetry is near 1, Vzz's sign and axis say little."]}, "run_times": {"this_property": ["r²SCAN single point with electric field gradients (5 atoms, 3,840 k-points): 2.3 min on 4 vCPUs (Intel Xeon).", "r²SCAN single point with electric field gradients on a coarser k-mesh as a check (5 atoms, 1,728 k-points): 75 s on 4 vCPUs (Intel Xeon).", "r²SCAN single point (5 atoms, 864 k-points): 36 s on 4 vCPUs (AMD EPYC).", "Together these used 17 vCPU-minutes."]}}